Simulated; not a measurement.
{"formula": "Ca2Cr3O8", "space_group": "P-1", "property": "orbital make-up of the electronic states", "method": {"name": "r²SCAN+U (U = 1 eV on Cr), with Löwdin's projections of the states", "program": "our DFT code", "known_error": "In our tests on eleven compounds of Cr to Ni, VASP's U, which acts on other orbitals than our DFT code's, gave the d states 1 to 9 points more of the valence edge, in one made the lowest empty state another band's, and moved the d states' centre up by up to 0.4 eV and the anion's p down by up to 0.6 in the five where those were compared, while another choice of orbitals often changes a share by 10 to 60% of itself."}, "notes": ["Our DFT code projects the states on free atoms' orbitals, made orthogonal by Löwdin's method, and our own script averages over energy, so counts and shares are approximate.", "A shell's centre is the mean energy of the middle 80% of its filled states, over all its element's atoms, and its marks are the means around their 10% and 90% points. Its count includes its share of the bonds, so a formally empty shell has one too.", "What a shell has below the lowest energy that is counted, as in the 2s bands of N, O and F, is left out, so its count can be short.", "Energies are from the valence-band top, and states are counted down to −12 eV. A shell may have gaps between its marks, so its centre is a mean and needn't be a level. Weight in a distant band can pull a mark far out, and the centre too.", "The U lowers the filled states of the shell that it acts on and raises the empty ones, so these figures depend on its size.", "The shares of the highest filled and the lowest empty state are means over any states that are degenerate with them. Those within 0.3 eV can differ, since a flatter band nearby can outweigh that state.", "The rest of the states lies in shells that aren't named, such as most elements' outer s, or in no orbital, as between the atoms. Most metals' empty p shells aren't projected on, so their neighbours' counts and shares take in part of that weight.", "The empty d shell of Ca is projected on for the shares, and not for the counts.", "The d shell of Ca is wide enough to take in part of the neighbours' states, so its weight in the filled states can be too high.", "The remaining notes are on the crystal's structure and ground state.", "r²SCAN+U can choose the wrong magnetic order, or give one to a crystal that really has none.", "With a U, an order of the d orbitals can distort a crystal far more than it really does."], "caution": "The crystal's structure or ground state is in some doubt; see the notes after the results.", "structure": {"cell": {"a": 4.985, "b": 5.915, "c": 6.242, "alpha": 61.92, "beta": 72.04, "gamma": 89.63}, "sites": [["Ca", "2i", 0.1707, 0.723, 0.5475], ["Cr", "1a", 0, 0, 0], ["Cr", "2i", 0.4896, 0.2631, 0.9958], ["O", "2i", 0.1051, 0.6841, 0.1921], ["O", "2i", 0.1124, 0.1176, 0.2048], ["O", "2i", 0.408, 0.0969, 0.8022], ["O", "2i", 0.4621, 0.5917, 0.7924]], "relaxed_in": "r²SCAN+U (U = 1 eV on Cr)", "starting_structure": "a calculated one from the Alexandria database"}, "values": {"filled_shells": {"Cr 3d": {"electrons_per_atom": 3.9, "centre_eV": -3.18, "lower_mark_eV": -5.4, "upper_mark_eV": -0.5}, "O 2p": {"electrons_per_atom": 5.0, "centre_eV": -3.2, "lower_mark_eV": -5.1, "upper_mark_eV": -1.3}}, "shares_within_0.3_eV_of_the_valence_band_top_percent": {"Cr 3d": 48, "O 2p": 47, "Ca 3d": 1, "the rest": 4}, "shares_within_0.3_eV_of_the_conduction_band_bottom_percent": {"Cr 3d": 62, "O 2p": 33, "Ca 3d": 2, "the rest": 3}, "shares_of_the_highest_filled_state_percent": {"O 2p": 48, "Cr 3d": 47, "Ca 3d": 1, "the rest": 4}, "shares_of_the_lowest_empty_state_percent": {"Cr 3d": 64, "O 2p": 30, "Ca 3d": 3, "the rest": 4}, "other_spins_edge_below_the_valence_band_top_eV": 1.09, "other_spins_edge_above_the_conduction_band_bottom_eV": 1.82, "top_and_bottom_have_opposite_spins": false}, "ground_state": {"method": "r²SCAN+U", "program": "our DFT code", "energy_above_hull_meV_per_atom": 63, "magnetic_order": "ferromagnetic"}, "notes_on_the_results": {"notes": ["The remaining notes are on the crystal's structure and ground state.", "The crystal's relaxation began in space group C2/m with 13 atoms in the primitive cell, and didn't keep that symmetry.", "Learned potentials relaxed some other structures of this formula and put them higher, and DFT didn't calculate them, so one may still be lower.", "The electrons with a U may settle in several states, and this is the lowest that a search found in this cell.", "In our tests on oxides of tetravalent or pentavalent Cr, so narrow a gap in r²SCAN with a U was typically a quarter of HSE06's. So it may be several times too narrow, though the only one that we could set against measurement was too wide."]}, "run_times": {"this_property": ["Our DFT code, r²SCAN+U single point with density of states, 2 runs (13 atoms, 6×6×6 k-mesh, 1,452-point k-mesh for the density of states, spin-polarised): 2.0 min each on 16 vCPUs (AMD EPYC).", "Of these, the runs added for the analysis of the shells (methods run: r²SCAN+U) used 32 vCPU-minutes.", "Of these, the runs added for the analysis of the band edges (methods run: r²SCAN+U) used 32 vCPU-minutes.", "A calculation may also rest on runs that weren't added for it."]}}